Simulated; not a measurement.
{"title": "Diffusion of Si through Nb, by vacancies", "series": ["Guests in Nb, on the host's site", "Si in elemental metals, on the host's site"], "method": "Plane-wave PAW DFT in our DFT code, in a neutral periodic cell of the ideal crystal, of fixed size, at 0 K, with no zero-point energy or spin–orbit coupling. The learned potential PET-OMat-S 1.0 proposed starting structures, and gives none of the values. r²SCAN relaxed them with quicker settings: a 2×2×2 k-mesh, a smearing of 0.2 eV, coarser grids, larger cores for a host's late metals, and plane waves that fade out around 390 eV. r²SCAN's energies are single points at those structures, on a 5×5×5 mesh (interpolated from a coarser one) with that cutoff at 390 eV and a search for lower electronic and magnetic states, and are extrapolated from a smearing of 0.1 eV to none. PBEsol, RPBE and optB86b-vdW gave single points on the coarse mesh, with spin only where r²SCAN has moments and with those structures stretched to each one's own lattice, and take r²SCAN's correction for the mesh.", "search": "The potential found 4 forms and tried 25 paths between them. r²SCAN then made 4 relaxations, screened the saddles that could matter by single points, and made 2 climbing-image elastic bands, from bent starts. No saddle's vibrations were calculated. The search allows one vacancy, within 5.2 Å of the guest, and at most one host atom on a wrong site, so it leaves out clusters of vacancies. This is diffusion through the perfect lattice, while in a real film grain boundaries are often much faster.", "definitions": "The migration barrier is the highest saddle of the lowest path found on which the guest can travel without end, over the defect's lowest form. The pair has to travel as a whole, so the vacancy must also get round the guest, or leave it and come back. A binding energy is positive where the two attract. The activation energies are the highest saddle over the lone guest on its site, with and without the cost of making the vacancy, and hold at low temperature while few guests are paired. But where a vacancy costs less than the binding energy, most guests on these sites are paired in equilibrium, so the one with equilibrium vacancies counts from the pair, and equals the migration barrier. Clusters aren't allowed for. A guest that prefers another sort of site has to pay that difference too. A removed host atom joins the host. A relaxation volume is by how much the defect would swell a free crystal, and directions are on the conventional cell's three axes.", "known_errors": "Against measurements, the main method's activation energies were 7% off on average (0.23 eV, and at worst 32% too low, for Pt in Pt) for self-diffusion in 9 metals, and 6% off on average (0.22 eV, and at worst 17% too high, for Al in Zr) for 14 solutes in Ni, W, Ti and Zr. Differences between guests in one host were off by 0.28 eV, which is 74% of their mean size, and 10 of the 11 over 0.3 eV had the right sign. That misses our mark for the differences. The barrier wasn't checked apart from the other terms. In tests, a final mesh 1.6 times as dense moved 9 barriers by 0.01 eV on average (0.4% of their size, and 0.03 eV at most), and 21 vacancies' formation energies by 0.03 eV on average (1.4% of their size, and 0.13 eV at most). Cells of twice the size moved 14 barriers by 0.09 eV on average (3.0% of their size, and 0.39 eV at most), and 12 vacancies' formation energies by 0.07 eV on average (2.3% of their size, and 0.29 eV at most). VASP in our DFT code's place moved 7 barriers by 0.01 eV on average (0.3% of their size, and 0.02 eV at most), and 4 vacancies' formation energies by 0.01 eV on average (0.3% of their size, and 0.02 eV at most). The search can miss a lower path or form. Of 53 routes that a test searched again, twice as hard and with other potentials, 4 ended with a saddle or a resting form over 0.1 eV lower, and 2 with one that much higher, by up to 23% of the barrier. Binding energies are less sure in proportion. The denser mesh moved 7 of them by 0.03 eV on average (9% of their size, and 0.06 eV at most), and the larger cells moved 10 by 0.04 eV (10%, and 0.14 eV at most).", "host": {"name": "Nb", "structure": "body-centred cubic", "space_group": "Im-3m (229)", "r²SCAN lattice constants, Å": [3.304, 3.304, 3.304], "r²SCAN bulk modulus, GPa": 175, "supercell": "108 sites, at least 14.02 Å from their images"}, "values": {"migration barrier, eV": {"r²SCAN": 1.05, "PBEsol": 0.9, "RPBE": 0.83, "optB86b-vdW": 0.85}, "vacancy's formation energy, eV": {"r²SCAN": 2.79, "PBEsol": 2.86, "RPBE": 2.61, "optB86b-vdW": 2.8}, "activation energy with equilibrium vacancies, eV": {"r²SCAN": 3.34, "PBEsol": 3.3, "RPBE": 3.0, "optB86b-vdW": 3.2}, "binding energy of the lowest pair, eV": {"r²SCAN": 0.5, "PBEsol": 0.46, "RPBE": 0.44, "optB86b-vdW": 0.45}, "activation energy at a fixed concentration of vacancies, eV": {"r²SCAN": 0.55, "PBEsol": 0.44, "RPBE": 0.39, "optB86b-vdW": 0.4}, "r²SCAN binding energy of a pair 4.67 Å apart, partly with the quicker settings, eV": -0.07, "the path's highest hop that moves the guest": {"in which": "the guest moves 2.84 Å", "its top over the lowest pair, eV": {"r²SCAN": 1.05, "PBEsol": 0.9, "RPBE": 0.83, "optB86b-vdW": 0.85}}, "directions": "That barrier is for travel in all three dimensions.", "agreement": "r²SCAN, PBEsol, RPBE and optB86b-vdW put the migration barrier from 0.83 to 1.05 eV, a spread of 21% of r²SCAN's value."}, "rates": {"about": "Each is log₁₀ of a rate in s⁻¹, as ν exp(−E/kT) with that functional's energy. ν is 4 THz, the frequency in a sine-shaped well of the limiting hop's r²SCAN height, length and mass. That leaves out the entropy and the number of equivalent hops, which can add two or more decades, and an error of 0.1 eV is 0.75 decades at 400 °C.", "one pair's passages over the highest saddle": {"100 °C": {"r²SCAN": -1.5, "PBEsol": 0.5, "RPBE": 1.3, "optB86b-vdW": 1.2}, "400 °C": {"r²SCAN": 4.8, "PBEsol": 5.9, "RPBE": 6.4, "optB86b-vdW": 6.3}, "800 °C": {"r²SCAN": 7.7, "PBEsol": 8.4, "RPBE": 8.7, "optB86b-vdW": 8.6}}, "one guest atom's, with equilibrium vacancies": {"100 °C": {"r²SCAN": -32.5, "PBEsol": -32.0, "RPBE": -27.9, "optB86b-vdW": -30.6}, "400 °C": {"r²SCAN": -12.4, "PBEsol": -12.1, "RPBE": -9.9, "optB86b-vdW": -11.4}, "800 °C": {"r²SCAN": -3.1, "PBEsol": -2.9, "RPBE": -1.5, "optB86b-vdW": -2.4}}}, "the lowest form, in r²SCAN": {"form": "The guest is on a site of Nb, 0.16 Å from its centre. Empty site: Nb (3.5 Å from the guest).", "guest's nearest atoms' distances, Å": {"Nb": [2.78, 2.78, 2.78, 2.79, 2.85, 2.85, 2.85, 2.86, 3.08, 3.21, 3.21, 3.21, 3.21]}, "guest's Bader charge, e": -1.3, "guest's Bader volume, Å³": 20.1, "guest's moment, μB": 0.0, "relaxation volume, Å³": -14.5, "atoms around the guest (x y z from it, Å)": "Nb -1.49 -1.66 1.66; Nb -1.49 1.66 1.67; Nb -1.49 -1.67 -1.66; Nb -1.50 1.66 -1.66; Nb 1.87 1.52 1.51; Nb 1.87 -1.52 -1.52; Nb 1.86 1.52 -1.52; Nb 1.89 -1.52 1.52; Nb -3.08 0.00 0.00; Nb 0.16 3.20 -0.01; Nb 0.15 0.00 -3.20; Nb 0.17 -0.01 3.21; Nb 0.17 -3.21 0.00"}, "the highest saddle, in r²SCAN": {"on a hop in which": "the guest moves 2.84 Å", "guest's nearest atoms' distances, Å": {"Nb": [2.72, 2.73, 2.73, 2.73, 2.73, 2.73, 3.47, 3.47, 3.47, 3.48, 3.48, 3.49]}, "guest's Bader charge, e": -0.98, "guest's Bader volume, Å³": 21.8, "guest's moment, μB": 0.0, "relaxation volume, Å³": -11.4, "atoms around the guest (x y z from it, Å)": "Nb 0.80 0.80 2.48; Nb -0.80 2.48 0.79; Nb 2.48 -0.81 0.80; Nb 0.79 -2.49 -0.80; Nb -2.48 0.80 -0.81; Nb -0.80 -0.80 -2.49; Nb 2.40 2.39 0.75; Nb -2.40 0.76 2.39; Nb 2.40 -0.76 -2.40; Nb -2.40 -2.39 -0.77; Nb 0.76 -2.41 2.40; Nb -0.77 2.40 -2.41"}, "path": {"about": "Energies here are r²SCAN's with the quicker settings, over form A, which is the lowest with the final ones. These hops can be repeated without end, and each round advances the guest by 1.65 Å along [0 0 1] on average.", "forms": {"A": {"energy, eV": 0.0, "form": "The guest is on a site of Nb, 0.16 Å from its centre. Empty site: Nb (3.5 Å from the guest)."}, "B": {"energy, eV": 0.26, "form": "The guest is on a site of Nb, 0.01 Å from its centre. Empty site: Nb (2.8 Å from the guest)."}}, "hops": [{"from": "A", "to": "B", "in which": "an atom of Nb moves 2.44 Å", "top, eV": 0.69}, {"from": "B", "to": "B", "in which": "the guest moves 2.84 Å", "top, eV": 1.01}, {"from": "B", "to": "A", "in which": "an atom of Nb moves 2.44 Å", "top, eV": 0.69}]}, "run_times": ["r²SCAN relaxation of the perfect supercell, in our DFT code (108 atoms): 98 s on 16 vCPUs (AMD EPYC).", "r²SCAN single points at the full cutoff, on the fine mesh with a search for lower electronic states, and on the coarse mesh, in our DFT code, 5 runs (107 to 108 atoms): 690 to 1,173 s each on 16 vCPUs (AMD EPYC).", "single points in PBEsol, RPBE, optB86b-vdW, in our DFT code, 4 runs (107 to 108 atoms): 170 to 305 s each on 8 vCPUs (AMD EPYC).", "relaxations of a reference crystal or molecule in each functional, in our DFT code, 4 runs (1 to 8 atoms): 5 to 12 s each on 8 vCPUs (AMD EPYC).", "a search for forms and paths with the learned potential PET-OMat-S 1.0, which only proposes structures (107 atoms): 201 s on 8 vCPUs (AMD EPYC).", "a stretch of the search for the lowest path, which is many r²SCAN relaxations and elastic bands, in our DFT code (107 atoms): 1,352 s on 16 vCPUs (Intel Xeon).", "a search for single sites' forms with the learned potential PET-OMat-S 1.0, which only proposes structures, 2 runs (107 to 108 atoms): 37 to 119 s each on 4 vCPUs (AMD EPYC).", "r²SCAN relaxations of one site, in our DFT code, 2 runs (107 to 108 atoms): 88 to 108 s each on 8 vCPUs (AMD EPYC)."]}